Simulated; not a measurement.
{"formula": "Sr2Ag3Zn", "space_group": "Fmmm", "property": "Bader charges", "method": {"name": "r²SCAN, with Bader's analysis of the density", "program": "our DFT code", "known_error": "In our tests on over 100 crystals, our DFT code's and VASP's mean charges of an element differed by 0.01 e in the median, and by about 0.3 e at most, in perchlorates, where our DFT code's match a calculation with all the electrons."}, "notes": ["A Bader charge is not an oxidation state: in a salt it's usually smaller, and in an alloy it also counts how the atoms share the space.", "Our own script averages the atoms' charges, and gives any maximum of the density on a bond between two like atoms of a non-metal or metalloid to those atoms.", "Electrons between the atoms, as in an electride, count as an atom's unless the density has a maximum there."], "values": {"mean_charges_e": {"Sr": 1.39, "Ag": -0.81, "Zn": -0.35}, "mean_basin_volumes_Å3": {"Sr": 20.8, "Ag": 30.6, "Zn": 24.8}}, "structure": {"cell": {"a": 8.366, "b": 9.372, "c": 16.138}, "sites": [["Sr", "8f", 0.25, 0.25, 0.25], ["Sr", "8g", 0.2473, 0, 0], ["Ag", "8i", 0, 0, 0.1708], ["Ag", "16m", 0, 0.2426, 0.4142], ["Zn", "8i", 0, 0, 0.3332]], "relaxed_in": "r²SCAN", "starting_structure": "a calculated one from the Alexandria database"}, "ground_state": {"method": "r²SCAN", "program": "our DFT code", "energy_above_hull_meV_per_atom": 14, "magnetic_order": "none"}, "run_times": {"this_property": ["Our DFT code, r²SCAN single point with Bader charges (12 atoms, 288 k-points): 15 s on 16 vCPUs (AMD EPYC)."]}}